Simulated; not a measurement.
{"formula": "ScRhPdPt", "space_group": "Pmmm", "property": "plasma frequency and Fermi velocity", "method": {"name": "r²SCAN", "program": "The DFT code and BoltzTraP2 26.3.1", "known_error": "In our tests on 28 metals, its plasma frequencies missed the measured ones by 13% in the median and were mostly too high, most of all in the magnets Fe and FeSn, at 1.7 and 2.6 times the measured."}, "notes": ["BoltzTraP2 interpolated the bands from 1367 irreducible k-points. The sums over the Fermi surface are at 300 K, without spin–orbit coupling. The plasma frequency is Drude's, unscreened. All electrons are taken to have one mean free path λ, which isn't calculated. Correlations that make electrons heavier are left out."], "structure": {"cell": {"a": 3.934, "b": 3.926, "c": 3.985}, "sites": [["Sc", "1a", 0, 0, 0], ["Rh", "1f", 0.5, 0.5, 0], ["Pd", "1d", 0.5, 0, 0.5], ["Pt", "1g", 0, 0.5, 0.5]], "relaxed_in": "r²SCAN", "starting_structure": "a calculated one from the Alexandria database"}, "values": {"plasma_frequency_eV": 5.36, "rms_fermi_velocity_1e5_m_per_s": 4.11, "resistivity_times_mean_free_path_1e-16_ohm_m2": 7.56, "lowest_plasma_frequency_eV": 5.12, "highest_plasma_frequency_eV": 5.51, "resistivity_times_mean_free_path_along_best_axis_1e-16_ohm_m2": 6.86, "resistivity_times_mean_free_path_along_worst_axis_1e-16_ohm_m2": 8.52}, "ground_state": {"method": "r²SCAN", "program": "dft", "energy_above_hull_meV_per_atom": 42, "magnetic_order": "none"}, "notes_on_the_results": {"notes": ["The plasma frequency is 5.51 eV along a, 5.43 along c and 5.12 along b, with a root mean square of 5.36. On their own k-mesh, these sums have 1.00 states per eV and atom at the Fermi level.", "The resistivity times λ is 6.86 × 10⁻¹⁶ Ω m² along c, 7.49 along a and 8.52 along b, with a harmonic mean of 7.56."]}, "run_times": {"this_property": ["r²SCAN single point with band energies, 4 runs (4 atoms, 686 k-points): from 17 s (bands at 200 k-points) to 21 s (bands at 320 k-points) on 4 vCPUs (AMD EPYC), summing to 76 s.", "r²SCAN single point with band energies (4 atoms, 686 k-points, bands at 1,367 k-points): 9 s on 16 vCPUs (AMD EPYC).", "BoltzTraP2, band interpolation and Boltzmann transport, 3 runs (4 atoms, 5 bands): from 6 s (200 irreducible k-points) to 15 s (1,367 irreducible k-points) on 4 vCPUs (Intel Xeon), summing to 29 s.", "Together these used 9.4 vCPU-minutes."]}}